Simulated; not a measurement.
{"formula": "BaPd2SnBi", "space_group": "P2_1/m", "property": "optical response and colour of a metal", "method": {"name": "r²SCAN+rVV10", "program": "dft", "known_error": "In our tests on 21 metals, its reflectance near 633 nm missed the measured one by 4 percentage points in the median, but by 19 to 28 in copper, TiN and AuAl₂, and in an earlier test by 38 in VN."}, "notes": ["The spectrum is that of independent particles, without local fields or spin–orbit coupling. The free electrons' damping isn't calculated, but taken as 0.1 eV. The transitions between bands are smeared by 0.1 eV, and their lifetimes, which would smooth peaks and dips, are left out.", "A reflectance is a flat surface's at normal incidence, and the colour is that of its mirror reflection in daylight. They and ε are means over polarisations. The film is free-standing and has that mean ε, and the sunlight is AM1.5G. The sphere is far smaller than the wavelength, and a value for a range is a mean over photon energy.", "The lowest plasmon is taken as the first energy at which ε₁ rises through zero with an ε₂ under 2, or under 5 if that zero is sharp. The strongest peak of energy loss can lie far higher. Over 8 eV ε₁ often grazes zero, so the plasmon can be many eV wide, and another zero could have counted. Its energy hasn't been tested against measurement."], "structure": {"cell": {"a": 4.945, "b": 4.829, "c": 10.521, "beta": 92.65}, "sites": [["Ba", "2e", 0.2349, 0.25, 0.2438], ["Pd", "2e", 0.2651, 0.25, 0.6399], ["Pd", "2e", 0.8138, 0.25, 0.0019], ["Sn", "2e", 0.2989, 0.25, 0.8972], ["Bi", "2e", 0.7525, 0.25, 0.5005]], "relaxed_in": "r²SCAN+rVV10", "starting_structure": "a calculated one from the Open Quantum Materials Database"}, "values": {"unscreened_plasma_energy_of_free_electrons_eV": 3.94, "least_unscreened_plasma_energy_over_polarisations_eV": 2.48, "polarisation_of_plasmon_and_onset": "in the direction in which the crystal conducts best", "lowest_plasmon_eV": 11.23, "interband_onset_eV": null, "reflectance_percent": {"450 nm": 37, "550 nm": 53, "633 nm": 61, "650 nm": 61}, "permittivity_at_633_nm": {"ε1": -6.8, "ε2": 14}, "interband_ε2": {"0.5 eV": 53, "0.75 eV": 38, "1 eV": 31, "1.25 eV": 26, "1.5 eV": 19, "2 eV": 12, "3 eV": 7.9, "5 eV": 7.2}, "plasmonic_quality_−ε1/ε2_at_633_nm": 0.5, "colour_CIELAB": {"L*": 78, "a*": 2, "b*": 17, "C*": 17}, "sunlight_absorbed_by_an_opaque_piece_percent": 42, "daylight_through_a_10_nm_film_percent": 40, "width_of_hyperbolic_range_eV": 0.0, "absorption_of_a_small_sphere_in_water_um2_per_um3": {"400 to 700 nm": 26, "700 to 1350 nm": 5.9}, "mean_interband_ε2_from_800_to_2500_nm": 32}, "ground_state": {"method": "r²SCAN+rVV10", "program": "dft", "energy_above_hull_meV_per_atom": 33, "magnetic_order": "none"}, "notes_on_the_results": {"notes": ["The free electrons' plasma energy is 3.94 eV (4.7 along b, 4.3 perpendicular to the bc plane and 2.5 along c). The plasmon is given for light polarised in the direction in which the crystal conducts best. That polarisation's ε₁ first rises through zero at 2.94 eV, but with an ε₂ of 7.8 that is too damped to count as a plasmon. The lowest zero that is sharp, or has little loss, is the plasmon at 11.23 eV.", "For light polarised in the direction in which the crystal conducts best, the ε₂ of the transitions between bands is already over 1 at 0.3 eV, the lowest energy that is looked at, so no onset is given. A clear window, in which it stays under 1 just above the plasmon, is looked for only where the plasmon lies under 5 eV.", "At 633 nm, by axis, ε is −9.5 + 11i at 20° from a, −7.2 + 12i along b and −3.7 + 17i at 23° from c. Depending on the polarisation, the reflectance runs from 56 to 66%, a contrast of 10 points.", "The absorption of a small sphere of it in water has no strong, clear peak between 0.5 and 5 eV, but rises to 63 μm² per μm³ by 5 eV. The sphere's plasmon needs ε₁ near −3.5 and a small ε₂.", "From 3.19 eV to 5.08 eV, ε₁ is negative for one polarisation and positive for another, and that is the widest of several such stretches. But to count as hyperbolic it has to be larger in size than ε₂ in both, and no such range is 0.05 eV wide. Within that stretch it comes nearest at 5.00 eV, where ε is −1.2 + 5.9i at 16° from a and 2.1 + 9.7i at 19° from c."]}, "run_times": {"this_property": ["r²SCAN+rVV10 single point with independent-particle optics (10 atoms, 252 k-points, 126-point k-mesh for the optics, 176 bands, k·p interpolation between the k-points): 55 s on 16 vCPUs (AMD EPYC)."]}}